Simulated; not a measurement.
{"property": "how strain changes a point defect's energies", "host": "C54 TiSi2", "formula": "TiSi2", "defect": "Si on a site of Ti", "symbol": "Si_Ti", "method": "Plane-wave PAW DFT, in a supercell of 96 sites with 4×4×4 k-points, Methfessel–Paxton smearing of 0.2 eV and the defect's own symmetry, at 0 K and without vibrations, dispersion or spin–orbit coupling. It started on that site and was rattled and relaxed, and no other site was searched. PBEsol relaxed the atoms to 0.005 eV/Å without strain, and to 0.01 at each strain of the series. r²SCAN and RPBE each moved the atoms again, without strain. Each method has its own lattice and elastic constants, and its cutoff's middle is 390 eV in PBEsol, 450 eV in r²SCAN and 390 eV in RPBE. Each relaxed cell was searched for lower electronic states of that symmetry. A strained one starts from the unstrained structure and magnetic order, so another form may come lower under strain. Dipoles come from the stress less the perfect supercell's, averaged over the defect's own symmetry.", "known_error": "On about 4×4×4 k-points the main method (PBEsol, or RPBE in Fe, Co and Ni) missed 63 measured volumes of solutes and vacancies in elemental metals by just over 25% of their mean size on average, with every clear sign right, which narrowly fails a mark that was set beforehand. It was worst in iron and for both vacancies that were checked, whose contractions came out about twice the measured ones. No compound was checked. The series' departures from straight lines depend on the k-mesh, and are unsure.", "definitions": "Strain and stress are positive in tension. The conventional cell's a lies along x and its b in the plane of x and y, and tensors are listed as xx, yy, zz, yz, xz and xy. The elastic dipole is minus the formation energy's slope in the strain, with the atoms' chemical potentials fixed. The relaxation volume is that energy's slope in the pressure, where 1 Å³ is 6.24 meV/GPa. It's the crystal's change of volume at a fixed number of sites. An atom's listed neighbours are only its nearest, and may leave out bonds that are over about a tenth longer. Under biaxial strain the crystal is a film on the named plane with a free face, and under uniaxial stress a bar along the named direction with free sides, both by linear elasticity.", "notes": ["In this host the slopes under biaxial strain or uniaxial stress may depend on the k-mesh. In three of eight repeats on a finer k-mesh in non-cubic metals, a single defect's slope under biaxial strain or uniaxial stress moved by 12 to 17%, while its volume held."], "host_crystal": {"space_group": "Fddd", "a_b_c_Å": {"PBEsol": [4.761, 8.179, 8.499], "r²SCAN": [4.779, 8.228, 8.52], "RPBE": [4.836, 8.321, 8.611]}, "volume_per_atom_Å3": {"PBEsol": 13.79, "r²SCAN": 13.96, "RPBE": 14.44}, "bulk_modulus_GPa": {"PBEsol": 151, "r²SCAN": 147, "RPBE": 133}, "elastic_constants_in_PBEsol_GPa": {"C11": 336, "C12": 31, "C13": 87, "C22": 338, "C23": 27, "C33": 428, "C44": 76, "C55": 111, "C66": 124}}, "structure_in_PBEsol": {"point_group_within_0.04_Å": "2", "in_words": "One Si has 4 Si at 2.54 to 2.60 Å and 4 Si at 2.82 to 2.83 Å, and lies on a site of Ti, which in the perfect crystal has 10 neighbours at a mean 2.66 Å.", "nearest_atoms_Å": ["Si 0.00 0.00 0.00", "Si 1.20 0.74 2.11", "Si -1.20 -0.74 2.11", "Si -1.18 0.72 -2.20", "Si 1.18 -0.72 -2.20", "Si -2.46 -1.39 -0.08", "Si -2.45 1.39 -0.03", "Si 2.45 -1.39 -0.03", "Si 2.46 1.39 -0.08"]}, "Bader_charges_and_volumes_in_PBEsol": "Si +0.02 e and 14.9 Å³; the perfect host's Si -0.54 e and 15.6 Å³; the perfect host's Ti +1.08 e and 10.2 Å³", "elastic_dipole_eV": {"PBEsol": [-3.4, -0.7, 5.0, 0.0, 0.0, 0.4], "r²SCAN": [-3.9, -0.1, 5.6, 0.0, 0.0, 1.8], "RPBE": [-2.9, 0.4, 7.1, 0.0, 0.0, 2.0]}, "relaxation_volume_Å3": {"PBEsol": -0.2, "r²SCAN": 0.0, "RPBE": 1.2}, "slopes_of_the_formation_energy": {"meV_per_%_of_biaxial_strain": {"(0 0 1)": {"PBEsol": 54, "r²SCAN": 54, "RPBE": 44}}, "meV_per_%_of_strain_under_uniaxial_stress": {"[1 0 0]": {"PBEsol": 44, "r²SCAN": 50, "RPBE": 43}}}, "agreement_of_the_methods": "Each of the defect's volumes and slopes has 3 methods. Of the 3 that aren't close to zero, they differ on the sign of 1 (the volume of the defect), and their range is a median 19% of the largest size.", "series_in_PBEsol": {"hydrostatic_pressure": {"volume_change_%": [-1.5, 0.0, 1.5], "pressure_GPa": [2.35, 0.0, -2.19], "defect": {"change_in_formation_energy_meV": [-6, 0, -5], "mean_distance_from_Si_to_its_8_nearest_Si_Å": [2.679, 2.696, 2.72]}}, "biaxial_strain_on_(0 0 1)": {"strain_%": [-2.0, -1.0, 0.0, 1.0, 2.0], "stress_GPa": [-7.89, -3.73, 0.0, 3.33, 6.28], "volume_change_per_unit_strain": 1.73, "defect": {"change_in_formation_energy_meV": [-158, -67, 0, 41, 58], "mean_distance_from_Si_to_its_8_nearest_Si_Å": [2.659, 2.677, 2.696, 2.717, 2.74]}}, "uniaxial_stress_along_[1 0 0]": {"strain_%": [-1.0, 0.0, 1.0], "stress_GPa": [-3.27, 0.0, 3.06], "volume_change_per_unit_strain": 0.73, "defect": {"change_in_formation_energy_meV": [-53, 0, 35], "mean_distance_from_Si_to_its_8_nearest_Si_Å": [2.683, 2.696, 2.711]}}}, "run_times": ["PBEsol relaxation, in the DFT code (96 atoms): 16 s on 32 vCPUs (AMD EPYC).", "PBEsol relaxation and search for lower states of the perfect supercell, in the DFT code (96 atoms): 91 s on 32 vCPUs (AMD EPYC).", "PBEsol relaxation and search for lower states, in the DFT code (96 atoms): 158 s on 32 vCPUs (AMD EPYC).", "PBEsol relaxations and searches for lower states under strain of the perfect supercell, in the DFT code, 3 runs (96 atoms): 197 to 378 s each on 32 vCPUs (AMD EPYC).", "PBEsol relaxations and searches for lower states under strain, in the DFT code, 3 runs (96 atoms): 360 to 538 s each on 32 vCPUs (AMD EPYC).", "r²SCAN relaxation and search for lower states of the perfect supercell, in the DFT code (96 atoms): 160 s on 32 vCPUs (AMD EPYC).", "r²SCAN relaxation and search for lower states, in the DFT code (96 atoms): 261 s on 32 vCPUs (AMD EPYC).", "RPBE relaxation and search for lower states of the perfect supercell, in the DFT code (96 atoms): 89 s on 32 vCPUs (AMD EPYC).", "RPBE relaxation and search for lower states, in the DFT code (96 atoms): 175 s on 32 vCPUs (AMD EPYC)."]}